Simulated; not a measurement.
{"formula": "BaW2O6", "space_group": "C2/m", "property": "dielectric response", "method": {"name": "r²SCAN+U (U = 3 eV on W) finite displacements for the vibrations and the Born charges, by forces and Berry phases, and HSE06 perturbation theory for the electronic permittivity, at 0 K, in its magnetic order", "program": "dft", "known_error": "In our tests of this method on magnetic insulators in which HSE06 gave a value, most of them with a U, the electronic permittivity was typically 5% from the measured one (12 crystals, whose mean errors reached 10%), and the static one typically 7% (15, many measured at room temperature, whose mean errors reached 21%), but no tested crystal had a moment on a 4d or 5d metal."}, "notes": ["Perturbation theory here doesn't take r²SCAN with spin, so the electronic permittivity is HSE06's, on the same structure.", "The indices and the reflectance, at normal incidence, hold well below the gap and above the vibrations, and the polarisability is by Clausius and Mossotti's relation. A single permittivity is a mean over directions, and the single index and the reflectance follow from the mean electronic permittivity. The principal indices are listed lowest first, and the birefringence is their spread.", "Tensors have x along a and y in the plane of a and b, and a Born tensor is that of the atom at its site's listed position, with a row for each direction of the field. An element's sites are numbered in the structure's order.", "The listed frequencies are harmonic, at Γ and transverse, with each degenerate set given once. Stability away from Γ wasn't calculated.", "The values leave out spin–orbit coupling.", "The remaining notes are on the crystal's structure and ground state.", "The gap in r²SCAN+U may be too narrow, but a U on Mo or W can also open a gap in a crystal that is really a metal.", "The magnetic orders were compared without spin–orbit coupling, which is strong on W, and can change which is lowest.", "r²SCAN+U can choose the wrong magnetic order, or give one to a crystal that really has none.", "A U can give moments to a compound with one d electron that really has none, as it does the metal SrVO₃, and VO₂, whose ions really pair."], "caution": "The crystal's structure or ground state is in some doubt; see the notes after the results.", "structure": {"cell": {"a": 5.131, "b": 9.695, "c": 5.674, "beta": 92.83}, "sites": [["Ba", "2a", 0, 0, 0], ["W", "4h", 0, 0.3424, 0.5], ["O", "4i", 0.3948, 0, 0.697], ["O", "8j", 0.1922, 0.1902, 0.3121]], "relaxed_in": "r²SCAN+U (U = 3 eV on W)", "starting_structure": "a calculated one from the Alexandria database"}, "values": {"static_permittivity": 13.5, "electronic_permittivity": 4.2, "ionic_permittivity": 9.33, "refractive_index": 2.05, "principal_refractive_indices": [1.734, 2.159, 2.218], "birefringence": 0.484, "reflectance_below_the_gap": 0.118, "electronic_polarisability_Å3_per_formula_unit": 17.4, "static_permittivity_tensor": [[16.7, 0, 2.03], [0, 14.1, 0], [2.03, 0, 9.84]], "electronic_permittivity_tensor": [[4.87, 0, 0.31], [0, 4.66, 0], [0.31, 0, 3.06]], "born_charges_e": [{"site": "Ba", "mean": 2.94, "tensor": [[2.71, 0, 0.31], [0, 2.47, 0], [0.02, 0, 3.63]]}, {"site": "W", "mean": 5.32, "tensor": [[6.27, 0, 1.3], [0, 6.56, 0], [0.7, 0, 3.14]]}, {"site": "O1", "mean": -2.29, "tensor": [[-1.49, 0, 0.66], [0, -3.82, 0], [0.52, 0, -1.57]]}, {"site": "O2", "mean": -2.25, "tensor": [[-3.07, 0.88, -1.06], [0.83, -1.99, -0.33], [-0.61, -0.45, -1.69]]}], "infrared_active_frequencies_cm-1": [81, 91, 100, 208, 263, 300, 379, 421, 513, 524, 603, 762], "permittivity_that_each_adds": [1.82, 0.48, 1.66, 0.05, 0.89, 0.43, 1.86, 0.36, 0.82, 0.36, 0.6, 0.0], "other_optical_frequencies_cm-1": [89, 165, 180, 242, 258, 281, 483, 526, 533, 642, 644, 734], "highest_polar_longitudinal_frequency_cm-1": 766}, "ground_state": {"method": "r²SCAN+U", "program": "dft", "energy_above_hull_meV_per_atom": 68, "magnetic_order": "ferromagnetic", "kind_of_order_is_decided_in_this_method": false}, "notes_on_the_results": {"notes": ["Of the 9.33 that the ions add to the mean permittivity, 1.86 comes from the vibration at 379 cm⁻¹ (kinetic energy 89% O and 11% W), 1.82 from that at 81 cm⁻¹ (76% Ba and 16% W) and 1.66 from that at 100 cm⁻¹ (67% Ba, 23% O and 10% W). The polar vibrations' mean frequency, weighted by what each adds and taken over inverse squares, is 131 cm⁻¹.", "The lowest optical vibration's kinetic energy is 76% Ba and 16% W, and the highest one's 100% O.", "The structure's symmetry forbids piezoelectricity.", "For comparison, the crystal was relaxed again and calculated wholly in PBEsol, with a U of 6.2 eV on W. Its volume there is 1.1% smaller. That gives a mean electronic permittivity of 4.13 and a static one of 13.8, with the lowest vibration at 79 cm⁻¹. That relaxation, and any run in PBEsol with phonons or Berry phases, count in this record's times, but not in its values.", "The remaining notes are on the crystal's structure and ground state.", "One compound that might be among its lowest competing phases, W₈O₂₁ (from the Materials Project, space group Pbam, with 116 atoms in its primitive cell), went uncalculated, so the energy above the hull may be too low.", "The magnetic order is undecided, since the lowest states are too close to rank with confidence.", "The gap depends on the order: in r²SCAN+U and on the same k-points, another state, with opposed spins and no net moment, has a gap that is 0.10 eV wider.", "A U works against bonds between atoms of Mo or W, and favours moments in their place: in our tests with r²SCAN, it removed the pairs of MoO₂'s measured structure, and took the real La₂Mo₂O₇ from 9 to 67 meV per atom above the hull. Here such atoms have moments and lie near enough to bond, so those moments, the structure and any gap may be false, and the crystal may seem more stable than it is."]}, "run_times": {"this_property": ["r²SCAN+U finite-difference Γ-point phonons with their ground state (9 atoms, 108 k-points, spin-polarised): 3.9 min on 16 vCPUs (AMD EPYC).", "r²SCAN+U single point with Berry-phase polarisation, 4 runs (9 atoms, 180 k-points, spin-polarised): 58 to 75 s each on 4 vCPUs (AMD EPYC), summing to 4.7 min.", "r²SCAN+U single point with Berry-phase polarisation, 12 runs (9 atoms, 180 k-points, spin-polarised): 28 to 53 s each on 16 vCPUs (AMD EPYC), summing to 7.3 min.", "HSE06 single point (9 atoms, 36 k-points, spin-polarised): 47 s on 16 vCPUs (AMD EPYC).", "HSE06 DFPT permittivity and Born charges with their ground state (9 atoms, 36 k-points, spin-polarised): 13 min on 16 vCPUs (AMD EPYC).", "PBEsol+U single point, 5 runs (9 atoms, spin-polarised): from 5 s (36 k-points, light settings) to 18 s (300 k-points) on 4 vCPUs (AMD EPYC), summing to 50 s.", "PBEsol+U search for the lowest filling of the orbitals, 2 runs (9 atoms, 3×3×3 k-mesh, spin-polarised, light settings): 3 to 32 s each on 4 vCPUs (AMD EPYC).", "PBEsol+U relaxation (9 atoms, 60 k-points, spin-polarised, 8 steps): 23 s on 4 vCPUs (AMD EPYC).", "PBEsol+U single point with band energies (9 atoms, 300 k-points, bands at 153 k-points, spin-polarised): 14 s on 16 vCPUs (AMD EPYC).", "PBEsol+U single point with band energies, 2 runs (9 atoms, 300 k-points, spin-polarised): 14 s (bands at 10 k-points) and 18 s (bands at 36 k-points) on 4 vCPUs (AMD EPYC).", "PBEsol+U DFPT Γ-point phonons, permittivity and Born charges with their ground state (9 atoms, 108 k-points, spin-polarised): 2.5 min on 16 vCPUs (AMD EPYC).", "Together these used 7.8 vCPU-hours."]}}